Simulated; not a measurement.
{"formula": "Ca6In2ON", "space_group": "Fm-3m", "property": "magnetic moments under pressure", "method": {"name": "r²SCAN, from cells of slightly less and more volume with the shape and atoms relaxed, at 0 K", "program": "dft", "known_error": "In our tests of r²SCAN on three strongly magnetic metals, the net moment's fall with pressure was within 12% of the measured one in two of them, but three times too small in YFe₂, and in 29 crystals whose d ln m/d ln V was 1 or more, another meta-GGA found no magnetic order in half, and typically differed by a factor of two in the rest."}, "caution": "The crystal's structure or ground state is in some doubt; see the notes after the results.", "values": {"log_moment_slope_with_log_volume": null, "hydrostatic_bulk_modulus_GPa": 53.0}, "structure": {"cell": {"a": 9.788}, "sites": [["Ca", "24e", 0.2526, 0, 0], ["In", "8c", 0.25, 0.25, 0.25], ["O", "4a", 0, 0, 0], ["N", "4b", 0.5, 0.5, 0.5]], "relaxed_in": "r²SCAN", "starting_structure": "a calculated one from the Alexandria database"}, "ground_state": {"method": "r²SCAN", "program": "dft", "energy_above_hull_meV_per_atom": 26, "magnetic_order": "ferromagnetic", "kind_of_order_is_decided_in_this_method": false}, "notes_on_the_results": {"notes": ["With 2% less and more volume (steps of 0.02 in ln V), and the shape and atoms relaxed, in the same magnetic order, the pressure changes by +1.10 and −1.02 GPa, which is a bulk modulus of 53.0 GPa.", "The moments are too weak for a slope, at 0.040 μB per atom. From the squeezed cell to the stretched one, the integral of the spin density's size is 0.040, 0.040 and 0.040 μB per atom.", "The remaining notes are on the crystal's structure and ground state.", "The magnetic order is undecided, since the lowest states are too close to rank with confidence. DFT often gives a metal weak moments that the real one lacks, so this one's may not be real."]}, "run_times": {"this_property": ["r²SCAN relaxation in a fixed cell, 3 runs (10 atoms, 7×7×7 k-mesh, spin-polarised): from 13 s (2 steps) to 15 s (3 steps) on 16 vCPUs (AMD EPYC), summing to 41 s."]}}